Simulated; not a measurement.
{"formula": "KRhF6", "space_group": "R-3", "property": "refractive index and optical absorption", "method": {"name": "r²SCAN by independent particles, moved to HSE06's gap, without excitons, local fields, phonons or spin–orbit coupling", "program": "dft", "known_error": "We have no test on magnets, and in our tests on 54 other crystals with direct gaps over 1.2 eV, it missed the refractive index measured below the gap by 3% on average."}, "notes": ["The onsets share the error of HSE06's gap. In our one test on a magnet of a 4d or 5d metal HSE06's gap was about 2 eV wider than the measured one, and in 44 magnetic insulators of 3d metals it missed by 0.7 eV on average.", "The remaining notes are on the crystal's structure and ground state.", "r²SCAN can choose the wrong magnetic order, or give one to a crystal that really has none."], "caution": "Some of these results are doubtful; see the notes after them.", "values": {"refractive_index_at_long_wavelengths": 1.81, "electronic_permittivity": 3.27, "refractive_index_at_589_nm": 2.71, "refractive_index_at_589_nm_by_polarisation": {"across c": 2.94, "along c": 2.73}, "birefringence_at_long_wavelengths": 0.11, "birefringence_at_589_nm": 2.333, "abbe_number": null, "onset_of_direct_absorption_at_1_per_μm_eV": 2.09, "onset_above_band_gap_eV": 0.03, "onset_of_direct_absorption_at_10_per_μm_eV": 2.09, "direct_absorption_at_589_nm_per_μm": 17, "efficiency_of_an_ideal_solar_cell_0.5_μm_thick_by_direct_absorption_percent": 8.3}, "structure": {"cell": {"a": 7.405, "c": 7.244}, "sites": [["K", "3a", 0, 0, 0], ["Rh", "3b", 0, 0, 0.5], ["F", "18f", 0.0639, 0.2288, 0.651]], "relaxed_in": "r²SCAN", "starting_structure": "a calculated one from the Materials Project"}, "ground_state": {"method": "r²SCAN", "program": "dft", "energy_above_hull_meV_per_atom": 0, "magnetic_order": "antiferromagnetic"}, "notes_on_the_results": {"notes": ["Every transition is moved up by 1.67 eV, which makes the least direct gap 2.09 eV, as in HSE06. The band gap in HSE06 is 2.06 eV, and without phonons nothing is absorbed between the two.", "The transition across r²SCAN's least direct gap is forbidden or nearly so: its Kane energy 2|p|²/m is under 0.01 eV. No transition at that point up to 3.0 eV higher has a mean Kane energy of 1 eV. But absorption is strong just above that gap, so the transition across the least direct gap doesn't describe the edge.", "Some polarisation reaches 1 per μm at 2.09 eV, but from 2.26 to 2.61 eV none does, and only at 2.67 eV do they all. In between, the strongest absorption falls back to 0.00 per μm, at 2.38 eV.", "Up to 9 eV, the mean ε₂, smoothed, has 7 peaks, of which the lowest in energy and the most prominent are 2.3 at 2.1 eV, 5.3 at 4.4 eV, 4.9 at 7.8 eV and 7.5 at 8.9 eV.", "Light of 589 nm lies above the direct gap, so the index there is the real part of a complex one, which we haven't tested and which can change fast with the wavelength. The mean index doesn't rise from 656 nm to 486, where it is 2.02 and 1.79, so it has no Abbe number.", "The mean indices, the absorption, its onsets and the efficiency are from n and k averaged over the three principal polarisations, whose permittivities are the eigenvalues of the complex tensor. The electronic permittivity is the mean of those eigenvalues in the static limit, and so needn't be the mean index squared. At 589 nm the three polarisations have indices of 1.88, 2.05 and 4.21, and coefficients 4πk/λ of 0.59, 6.1 and 44 per μm. The calculated state has less symmetry than the space group, so the principal polarisations aren't those that the space group singles out, and this spectrum is that of one domain. A figure across c is from ε averaged over that plane. The onsets that are given for single polarisations are for linear ones, which needn't be these. Where the polarisations differ much, a real film or powder can be far from their mean, depending on its grains' size and orientation.", "Sunlight (AM1.5G) offers 13.3 mA/cm² above the band gap of 2.06 eV, of which a film 500 nm thick on a mirror, with no reflection at its front, absorbs 5.2. With only the radiative loss of a perfect absorber with that gap, a film's efficiency would be 8.3%. That is as uncertain as the absorption near the edge.", "At photon energies where a polarisation has a negative ε₁ and an ε₂ under 0.05, it reflects light and hardly absorbs it, so its k counts as zero in the absorption, the onsets and the efficiency. That holds for a uniform film, and for these smeared lines, which have no far tails. Lines with tails could absorb much of that light, and so could a film of very fine grains, unless all three ε₁ are negative. Counting that k would raise the efficiency from 8.3 to 9.2%.", "The shift exceeds the gap that it corrects, so the strength of the absorption near the edge is uncertain. Where that absorption is strong, the index is uncertain too, even at long wavelengths. In a magnet one shift for all transitions is crude, and those within an ion's own shell, which colour many such crystals, are missing. Its magnetic order, with its orbitals, has less symmetry than the given structure, and so adds to any difference between polarisations. Domains, or warmth, would average that part out.", "The order of its spins splits polarisations that the given structure makes alike, so the spread of the onsets is unsure, and the birefringence may owe something to that order.", "The remaining notes are on the crystal's structure and ground state.", "In its magnetic order, a distortion strains the crystal by up to 1.1% and shifts atoms by up to 0.03 Å, which is averaged out in the structure that is given.", "Without a U, the gap in r²SCAN of a compound with moments on an open d shell can be several times too narrow.", "The ground state leaves out spin–orbit coupling, which is strong on Rh, and can change or remove the moments, and with them the order and any gap."]}, "run_times": {"this_property": ["HSE06 single point with band energies (16 atoms, 40 k-points, bands at 8 k-points, spin-polarised): 48 s on 16 vCPUs (AMD EPYC).", "r²SCAN single point with independent-particle optics, 2 runs (16 atoms, 160 k-points, spin-polarised): 26 s (1 k-point for the optics, 29 empty bands) and 24 min (60 empty bands) on 16 vCPUs (AMD EPYC).", "Together these used 6.9 vCPU-hours."]}}